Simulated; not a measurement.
{"formula": "La2RuAgGa", "space_group": "P2_1/m", "property": "plasma frequency and Fermi velocity", "method": {"name": "r²SCAN", "program": "The DFT code and BoltzTraP2 26.3.1", "known_error": "In our tests on 28 metals, its plasma frequencies missed the measured ones by 13% in the median and were mostly too high, most of all in the magnets Fe and FeSn, at 1.7 and 2.6 times the measured."}, "notes": ["BoltzTraP2 interpolated the bands from 1664 irreducible k-points. The sums over the Fermi surface are at 300 K, without spin–orbit coupling. The plasma frequency is Drude's, unscreened. All electrons are taken to have one mean free path λ, which isn't calculated. Correlations that make electrons heavier are left out."], "values": {"plasma_frequency_eV": 2.97, "rms_fermi_velocity_1e5_m_per_s": 3.77, "resistivity_times_mean_free_path_1e-16_ohm_m2": 22.3, "lowest_plasma_frequency_eV": 2.41, "highest_plasma_frequency_eV": 3.52, "resistivity_times_mean_free_path_along_best_axis_1e-16_ohm_m2": 17.0, "resistivity_times_mean_free_path_along_worst_axis_1e-16_ohm_m2": 31.8}, "structure": {"cell": {"a": 7.638, "b": 4.283, "c": 7.942, "beta": 108.31}, "sites": [["La", "2e", 0.1369, 0.25, 0.3546], ["La", "2e", 0.2679, 0.25, 0.9546], ["Ru", "2e", 0.8643, 0.25, 0.8927], ["Ag", "2e", 0.6618, 0.25, 0.3399], ["Ga", "2e", 0.5483, 0.25, 0.6772]], "relaxed_in": "r²SCAN", "starting_structure": "a calculated one from the Alexandria database"}, "ground_state": {"method": "r²SCAN", "program": "dft", "energy_above_hull_meV_per_atom": 93, "magnetic_order": "none"}, "notes_on_the_results": {"notes": ["The plasma frequency is 3.52 eV along b, 2.86 at 19° from c and 2.41 at 19° from the normal to the bc plane, with a root mean square of 2.97. On their own k-mesh, these sums have 0.58 states per eV and atom at the Fermi level.", "The resistivity times λ is 17.0 × 10⁻¹⁶ Ω m² along b, 22.6 at 18° from c and 31.8 at 18° from the normal to the bc plane, with a harmonic mean of 22.3."]}, "run_times": {"this_property": ["r²SCAN single point with band energies, 8 runs (10 atoms, 200 k-points): from 18 s (bands at 320 k-points) to 35 s (bands at 832 k-points) on 16 vCPUs, summing to 3.2 min.", "BoltzTraP2, band interpolation and Boltzmann transport, 4 runs (10 atoms, 6 bands): from 2 s (91 irreducible k-points) to 12 s (1,664 irreducible k-points) on 4 vCPUs (AMD EPYC), summing to 21 s.", "Together these used 53 vCPU-minutes."]}}